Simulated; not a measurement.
{"subject": "a clean grain boundary", "material": "Au (fcc)", "boundary": "Σ99 (557)[1-10] symmetric tilt boundary", "method": "Plane-wave PAW DFT in our DFT code, at 0 K, without vibrations or spin–orbit coupling. The cell is a periodic bicrystal of 68 atoms, with two equivalent boundaries about 14 Å apart. r²SCAN relaxed its atoms (to 0.01 eV/Å, from a shaken start in place of the program's test for saddles) and its third vector, with the other two held at r²SCAN's bulk lattice. The boundary's energy is the bicrystal's excess over the perfect crystal, on the same k-points in the plane. The work of separation is the energy to part one boundary into two faces in the same repeat, so it has no plastic work and no larger reconstruction. The faces are as the cut leaves them, and may keep part of the boundary. r²SCAN relaxed the faces on a coarser mesh, and their energy is on the bicrystal's. The values in PBEsol and RPBE are single points on r²SCAN's structures, scaled evenly to each method's own bulk volume. The bicrystal's mesh has 136 k-points, a Gaussian smearing of 0.15 eV is extrapolated to none, and the smooth cutoff's middle is 450 eV in r²SCAN, 450 eV in PBEsol and 450 eV in RPBE. The search for lower electronic states was on for these energies.", "search": "Potentials only proposed the structures. 12,476 trials, many with annealing, varied the grains' slide and the boundary's number of atoms, in repeats of up to 2 coincidence cells. Most ran on the learned potential NEP89, and the learned potential PET-MAD ranked the best. The first two searches, which were independent, ended on the same energy. r²SCAN relaxed 5 candidates, and this is the lowest that ended soundly, or the simplest within 0.003 J/m² plus 0.7% of it. The cut is the weakest that the potential found among 46 flat and wavy ones, with the two weakest compared in r²SCAN.", "lab_check": "This sort missed its lab check, of clean boundaries in metals. The median of three of our higher-energy boundaries stood for a polycrystal. The energies were measured hot, and ours are at 0 K. Works of separation are unchecked.", "our_tests": "These are of samples from all our crystals. Of 62 boundaries searched again, about three times as long and from other seeds, 4 fell by 3 to 5% in energy and no other by over 1%. In 30, grains 1.7 times as thick changed the energy by 1.3% on average (at most 6.5%), and the excess volume by 0.03 Å (10% of its mean). Relaxing 13 again, with no symmetry and the program's own tolerances and test for saddles, left 12 within 0.5%, while one grain of the other transformed. On six, VASP's r²SCAN was within 3% of our DFT code's in the work of separation, and in the energy within 4%, or 0.003 J/m² for a twin of 0.02.", "doubts": ["Some of these results are doubtful; see the notes after them."], "geometry": {"relation": "The upper grain is the lower one turned by 180° about the boundary's normal.", "disorientation_deg": 62.6, "lower_grain's_directions": {"x": "[1-10]", "y": "[7 7 -10]"}, "r²SCAN_lattice_constants_A": [4.124, 4.124, 4.124], "in_series": ["symmetric tilt about [1-10], at 90.6° (the tilt angle, which is 0° on (001))"]}, "boundary_energy_J_m2": {"r²SCAN": 0.279, "PBEsol": 0.378, "RPBE": 0.231}, "work_of_separation_J_m2": {"r²SCAN": 1.59, "PBEsol": 1.79, "RPBE": 0.9}, "agreement": "The methods agree on the sign of the boundary's energy, and span 53% of r²SCAN's value. The methods agree on the sign of the work of separation, and span 56% of r²SCAN's value.", "r²SCAN_plain_faces": {"about": "r²SCAN relaxed the perfect crystal's slab, 14 Å thick or more and in its smallest repeat, at the flat cut on this plane that the potential found weakest. Where the grains' planes differ, it's the mean of their two slabs. The work to those faces is the work of that cleaving less the boundary's energy. ", "work_of_cleaving_the_perfect_crystal_J_m2": 1.86, "work_of_separation_to_those_faces_J_m2": 1.58}, "r²SCAN_form": {"about": "A bond joins atoms within 3.52 Å. An atom is disturbed if its nearest shells, of twelve or more atoms, lie, as a root mean square, over a tenth of the shortest bond from their places in either grain. A hole's radius is the distance from its middle to the nearest nucleus. Counts are for one boundary.", "excess_volume_A3_per_A2": 0.28, "repeat_in_coincidence_cells": 1, "repeat's_area_A2": 42.3, "the_boundary's_plane_is": "no mirror or glide plane", "disturbed_atoms_per_nm2": 33.1, "net_bonds_missing_per_nm2": 14.2, "bonds_cut_in_separation_per_nm2": 42.5, "shortest_distances_A": {"bicrystal": {"Au–Au": 2.79}, "bulk": {"Au–Au": 2.92}}, "roomiest_hole's_radius_A": {"bicrystal": 2.24, "bulk": 2.06}}, "r²SCAN_sites": {"about": "The 12 most disturbed of the boundary's unlike sites, and then the bulk's.", "columns": ["element", "height_over_the_boundary_A", "in_each_repeat", "bonds", "shortest_bond_A", "mean_bond_A", "voronoi_volume_A3", "bader_charge_e"], "rows": [["Au", -0.28, 1, 10, 2.79, 2.86, 18.1, -0.02], ["Au", 0.18, 1, 10, 2.85, 2.93, 19.7, 0.01], ["Au", -1.22, 1, 11, 2.81, 2.88, 17.5, -0.02], ["Au", 2.32, 1, 12, 2.79, 2.92, 17.6, 0.0], ["Au", 1.01, 1, 11, 2.8, 2.9, 18.0, 0.0], ["Au", -1.83, 1, 11, 2.83, 2.96, 19.4, 0.01], ["Au", 1.68, 1, 11, 2.86, 2.91, 18.4, 0.0], ["Au", -1.37, 1, 12, 2.86, 2.94, 17.8, 0.0], ["Au", 2.94, 1, 11, 2.8, 2.9, 18.1, 0.0], ["Au", -1.31, 1, 12, 2.83, 2.94, 17.9, -0.01], ["Au", 0.98, 1, 12, 2.87, 2.99, 18.9, 0.0], ["Au", -3.12, 1, 10, 2.81, 2.9, 19.0, 0.0], ["Au", "bulk", null, 12, 2.92, 2.92, 17.5, 0.0]]}, "r²SCAN_structure": {"about": "The relaxed bicrystal, in Cartesian Å. One boundary lies at z = 14.37, and the other at about 0.", "cell": [[2.916, 0.0, 0.0], [1.458, 14.509, 0.0], [0.0, 0.0, 28.745]], "atoms": ["Au 2.19 4.66 0.18", "Au 3.65 11.01 0.98", "Au 2.19 1.69 1.01", "Au 2.19 13.60 1.01", "Au 2.19 8.64 1.68", "Au 0.73 6.13 2.32", "Au 2.19 3.73 2.94", "Au 0.73 1.23 3.38", "Au 3.65 13.24 3.41", "Au 2.19 10.78 3.58", "Au 3.65 8.32 4.22", "Au 2.19 5.85 4.85", "Au 0.73 3.38 5.45", "Au 2.19 0.89 5.81", "Au 2.19 12.92 5.84", "Au 3.65 10.46 6.15", "Au 2.19 8.00 6.74", "Au 0.73 5.53 7.37", "Au 2.19 3.06 7.96", "Au 0.73 0.59 8.24", "Au 3.65 12.61 8.30", "Au 2.19 10.14 8.68", "Au 3.65 7.68 9.24", "Au 2.19 5.19 9.90", "Au 0.73 2.77 10.49", "Au 2.19 0.28 10.65", "Au 2.19 12.28 10.74", "Au 3.65 9.80 11.25", "Au 2.19 7.39 11.71", "Au 0.73 4.98 12.55", "Au 2.19 2.56 13.00", "Au 2.19 14.50 13.06", "Au 3.65 11.86 13.16", "Au 3.65 7.35 14.09", "Au 2.19 9.85 14.55", "Au 0.73 3.50 15.35", "Au 2.19 12.82 15.38", "Au 2.19 0.91 15.38", "Au 2.19 5.87 16.05", "Au 3.65 8.38 16.69", "Au 2.19 10.78 17.31", "Au 3.65 13.28 17.76", "Au 0.73 1.27 17.79", "Au 2.19 3.73 17.96", "Au 0.73 6.19 18.59", "Au 2.19 8.65 19.22", "Au 3.65 11.13 19.82", "Au 2.19 13.62 20.18", "Au 2.19 1.59 20.22", "Au 0.73 4.05 20.52", "Au 2.19 6.51 21.11", "Au 3.65 8.98 21.74", "Au 2.19 11.45 22.33", "Au 3.65 13.92 22.61", "Au 0.73 1.90 22.67", "Au 2.19 4.36 23.05", "Au 0.73 6.83 23.62", "Au 2.19 9.32 24.27", "Au 3.65 11.74 24.87", "Au 2.19 14.23 25.02", "Au 2.19 2.23 25.12", "Au 0.73 4.71 25.62", "Au 2.19 7.12 26.08", "Au 3.65 9.53 26.92", "Au 2.19 11.95 27.37", "Au 2.19 0.01 27.43", "Au 0.73 2.65 27.53", "Au 0.73 7.16 28.46"]}, "notes_on_the_results": {"doubts": ["Few or none of the search's random starts led straight to this form, so a lower one may well exist.", "A lower candidate was set aside, since its grains had distorted to their middles or its relaxation hadn't ended.", "With all its atoms free, the cleaved cell's thin grains or its second boundary changed, and r²SCAN's work of separation was 1.52 J/m². So the half of it around that boundary was held, which can leave the work a few per cent high.", "The grains are distorted even in their middles (an atom's neighbours lie up to 0.21 Å from their places), so the two boundaries interact. "]}, "run_times": ["search for the boundary's low forms, on the learned potential NEP89 (in LAMMPS) and the learned potential PET-MAD, 4 runs: 731 to 1,228 s each on 16 vCPUs (AMD EPYC, Intel Xeon).", "r²SCAN relaxation of the bulk, in our DFT code (1 atoms): 11 s on 16 vCPUs (AMD EPYC).", "r²SCAN relaxation of one form of the boundary, with single points of it and of the perfect crystal, in our DFT code, 5 runs (58 to 68 atoms): 311 to 1,195 s each on 16 vCPUs (AMD EPYC, AMD EPYC 9755, Intel Xeon, Intel Xeon 6975P-C).", "r²SCAN single points of the bicrystal and the perfect crystal, in our DFT code (68 atoms): 3,594 s on 16 vCPUs (Intel Xeon).", "search for the weakest cut, on the learned potential PET-MAD, 2 runs (68 atoms): 72 to 121 s each on 16 vCPUs (AMD EPYC).", "r²SCAN relaxation and single point of the cleaved cell, in our DFT code, 4 runs (34 to 68 atoms): 541 to 3,616 s each on 16 vCPUs (AMD EPYC 9755, Intel Xeon).", "PBEsol relaxation of the bulk, in our DFT code (1 atoms): 11 s on 16 vCPUs (AMD EPYC).", "PBEsol single points of the bicrystal and the perfect crystal, in our DFT code (35 atoms): 1,500 s on 16 vCPUs (Intel Xeon).", "PBEsol single point of the cleaved cell, in our DFT code, in which at least one calculation stopped for want of memory: 737 s on 16 vCPUs (Intel Xeon).", "PBEsol single point of the cleaved cell, in our DFT code (68 atoms): 344 s on 32 vCPUs (AMD EPYC).", "RPBE relaxation of the bulk, in our DFT code (1 atoms): 11 s on 16 vCPUs (AMD EPYC).", "RPBE single points of the bicrystal and the perfect crystal, in our DFT code (35 atoms): 1,907 s on 16 vCPUs (AMD EPYC 9755).", "RPBE single point of the cleaved cell, in our DFT code (68 atoms): 1,458 s on 16 vCPUs (Intel Xeon).", "search for the perfect crystal's weakest flat cut, on the learned potential PET-MAD (34 atoms): 33 s on 8 vCPUs (AMD EPYC)."]}